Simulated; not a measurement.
{"formula": "UAl3", "space_group": "Pm-3m", "property": "relaxed structure and ground state", "method": {"name": "vdW-DF-cx", "program": "VASP 6.6.1", "in_general": "The crystal is relaxed with density functional theory in VASP, a plane-wave PAW code, using vdW-DF-cx, a nonlocal van der Waals functional, with spin. DFT starts from a learned potential's guess (PET-MAD or PET-OMat) where that lies near the starting structure, and from the starting structure too where the guess goes far. A few collinear magnetic orders are tried wherever a moment survives, and the relaxation keeps the starting symmetry unless such an order lowers it. All this is at 0 K, for perfectly ordered crystals, without zero-point energy, spin–orbit coupling or a Hubbard U. VASP gives the energies, forces and stresses, and our own optimiser moves the atoms and the cell, with the stress corrected for the finite cutoff.", "caveats": ["The moments on uranium are the spins alone, without the orbital moment, which opposes the spin and is usually as large or larger. The real moments on uranium, and their order, may be quite different, and in many such metals they vanish.", "Spin–orbit coupling, which is left out, splits the 5f bands of uranium, and DFT can miss strong correlation in them, so the real states at the Fermi level may be quite different.", "A partly filled f shell can have several states, which VASP didn't search, so this one may not be the lowest. We haven't tested this functional against measurements on such crystals."]}, "notes": ["The moments on uranium are the spins alone, without the orbital moment, which opposes the spin and is usually as large or larger. The real moments on uranium, and their order, may be quite different, and in many such metals they vanish.", "Uranium has no stable isotope, so this crystal is radioactive.", "A partly filled f shell can have several states, which VASP didn't search, so this one may not be the lowest. We haven't tested this functional against measurements on such crystals."], "caution": "Some of these results are doubtful; see the notes after them.", "values": {"volume_Å3_per_atom": 19.13, "density_g_per_cm3": 6.92, "formation_energy_eV_per_atom": -0.089, "band_gap_eV": 0.0, "magnetic_order": "antiferromagnetic", "net_spin_moment_μB_per_formula_unit": 0.0, "largest_atomic_spin_moment_μB": 1.98}, "structure": {"cell": {"a": 4.246}, "sites": [["U", "1a", 0, 0, 0], ["Al", "3c", 0, 0.5, 0.5]], "relaxed_in": "vdW-DF-cx", "starting_structure": "a calculated one from the Materials Project", "before_relaxation": {"space_group": "Pm-3m", "cell": {"a": 4.28}, "sites": [["U", "1a", 0, 0, 0], ["Al", "3c", 0, 0.5, 0.5]]}}, "notes_on_the_results": {"notes": ["Relaxed UAl₃: space group Pm-3m, 4 atoms in the primitive cell, 19.13 Å³ per atom, 6.92 g/cm³", "Neighbours: U has 12 Al at 3.00 Å [cuboctahedron]. Al has 4 U at 3.00 Å and 8 Al at 3.00 Å [cuboctahedron].", "Formation energy: −0.089 eV per atom, from α-U (space group Cmcm) and fcc Al (space group Fm-3m).", "Magnetism: antiferromagnetic, with no net moment. Spins are opposed in all of the U–U pairs at 4.25 Å and in none at 6.00 Å. The spins form alternating (111) layers, 2.5 Å apart. The moments within atomic spheres, whose radii are about 0.4 of each atom's shortest bond and so grow with it, are U ±1.98 μB.", "This is the lowest state found from five collinear starts. On the structure relaxed from parallel spins, rougher runs with fewer k-points give the states these energies in meV per U, by the share of U–U pairs that are opposed: this order (all at 4.23 Å), −59; parallel, 0; 1/3 at 4.23 Å, +5.3; 2/3 at 4.23 Å, +6.0. With each relaxed and with the full k-points, this state lies 48 meV per U below parallel spins. The list leaves out the state without moments, which lies at +132.", "The fillings of the 5f orbitals in these states weren't compared, so some of the difference between them may not be a coupling of the spins. A test from parallel spins can end in the filling that they have here, and so can't rule that out.", "Band gap (vdW-DF-cx): none, so it is a metal. The density of states at the Fermi level, averaged over about 0.1 eV, is 1.93 per eV per atom. Spin–orbit coupling, which is left out, splits the 5f bands of uranium, and DFT can miss strong correlation in them, so the real states at the Fermi level may be quite different."]}, "run_times": {"this_calculation": ["VASP, vdW-DF-cx single point, 9 runs: from 10 s (4 atoms, 500 k-points, light settings) to 75 s (8 atoms, 7×7×7 k-mesh, spin-polarised) on 16 vCPUs, summing to 6.3 min.", "The learned potential PET-OMat, finite-difference Hessian to precondition DFT's relaxation, 3 runs: from 7 s (8 atoms) to 13 s (4 atoms) on 4 vCPUs, summing to 28 s.", "VASP, vdW-DF-cx relaxation, 4 runs (spin-polarised, 3 steps): from 44 s (4 atoms, 256 k-points) to 3.5 min (8 atoms, 7×7×7 k-mesh) on 16 vCPUs (AMD EPYC), summing to 8.2 min.", "VASP, vdW-DF-cx single point with band energies (8 atoms, 7×7×7 k-mesh, bands at 47 k-points, spin-polarised): 69 s on 16 vCPUs (AMD EPYC).", "Together these used 4.2 vCPU-hours."]}}